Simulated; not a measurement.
{"formula": "Ti6MnSb2", "space_group": "P-62m", "property": "electric field gradients and quadrupole couplings", "method": {"name": "r²SCAN", "program": "dft", "known_error": "In our tests on 74 crystals, none a known magnet or with a U, 83 quadrupole couplings lay typically 10% from the measured ones, but small ones can be far off, and in four salts with nearly degenerate d orbitals Fe's Mössbauer splittings were mostly 1.6 to 3 times too large."}, "notes": ["The gradients are for atoms at rest. Vzz is the tensor's principal value of largest size. A coupling is the size of eQVzz/h, for the isotope's tabulated quadrupole moment Q (Stone, IAEA, INDC(NDS)-0833, 2021). A site's number counts its element's sites in the structure's order.", "Spin–orbit coupling is left out, which can move the gradients at and beside Sb. In our tests it moved some heavy elements' by next to nothing, and Bi's in Bi₂Se₃ by over half.", "The remaining notes are on the crystal's structure and ground state.", "r²SCAN can give a metal moments that are too large, or that the real one lacks, and can choose the wrong order."], "caution": "Some of these results are doubtful; see the notes after them.", "values": {"sites": {"Ti1": {"Vzz_1e21_V_per_m2": -3.03, "asymmetry": 0.86, "isotope": "49Ti", "quadrupole_coupling_size_MHz": 18.1, "highest_NQR_line_MHz": 3.58}, "Ti2": {"Vzz_1e21_V_per_m2": -0.6, "asymmetry": 0.56, "isotope": "49Ti", "quadrupole_coupling_size_MHz": 3.6, "highest_NQR_line_MHz": 0.745}, "Mn": {"Vzz_1e21_V_per_m2": 4.09, "asymmetry": 0.01, "isotope": "55Mn", "quadrupole_coupling_size_MHz": 32.6, "highest_NQR_line_MHz": 9.78}, "Sb": {"Vzz_1e21_V_per_m2": 5.7, "asymmetry": 0.04, "Vzz_axis": "along c", "isotope": "121Sb", "quadrupole_coupling_size_MHz": 74.9, "highest_NQR_line_MHz": 22.5}}}, "structure": {"cell": {"a": 7.27, "c": 3.48}, "sites": [["Ti", "3f", 0.3899, 0, 0], ["Ti", "3g", 0.7606, 0, 0.5], ["Mn", "1a", 0, 0, 0], ["Sb", "2d", "1/3", "2/3", 0.5]], "relaxed_in": "r²SCAN", "starting_structure": "a calculated one from the Open Quantum Materials Database"}, "ground_state": {"method": "r²SCAN", "program": "dft", "energy_above_hull_meV_per_atom": 34, "magnetic_order": "antiferromagnetic"}, "notes_on_the_results": {"notes": ["By Löwdin's projections, Sb's p orbital along the axis of Vzz holds 1.25 electrons, and the two across it 1.34 each on average. These counts move charge from anions to cations, so they compare only between sites with like neighbours, and to about 0.03 electron. In our tests an imbalance of under 0.2 electron followed the gradient poorly.", "At Ti1, Ti2 and Mn, a coarser mesh of k-points may change the gradient by up to a quarter, or by 0.04 × 10²¹ V/m² where it is small.", "The gradients are those of the magnetic state, whose order, uneven filling of the orbitals or slight distortion can give a site a gradient or an asymmetry that the structure's symmetry forbids. Where it makes a site's atoms differ, the largest is given. Vzz runs from −3.03 to −2.90 at Ti1 and from −0.60 to −0.58 at Ti2. An NQR line leaves out the hyperfine field of that order, which would split it.", "Where the asymmetry is near 1, Vzz's sign and axis say little.", "The remaining notes are on the crystal's structure and ground state.", "In its magnetic order, a distortion shifts atoms by up to 0.01 Å, which is averaged out in the structure that is given."]}, "run_times": {"this_property": ["r²SCAN single point with electric field gradients, 2 runs (18 atoms, spin-polarised): 98 s (300 k-points) and 2.6 min (600 k-points) on 16 vCPUs (AMD EPYC).", "r²SCAN single point (18 atoms, 336 k-points, spin-polarised): 2.9 min on 16 vCPUs (AMD EPYC).", "Together these used 1.9 vCPU-hours."]}}